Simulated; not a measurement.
{"formula": "CaN", "space_group": "C2/m", "property": "band gap and magnetic moments under pressure", "method": {"name": "r²SCAN, from cells of slightly less and more volume with the shape and atoms relaxed, at 0 K", "program": "dft", "known_error": "In our tests of r²SCAN on nine mostly stiff crystals without moments, the gap's dE/d ln V was on average 1.0 eV from the measured one and its dE/dP 7 meV per GPa, though a soft crystal's error per GPa can be many times that, and those tests say nothing of a magnet's slopes."}, "notes": ["The remaining notes are on the crystal's structure and ground state.", "r²SCAN can choose the wrong magnetic order, or give one to a crystal that really has none."], "caution": "Some of these results are doubtful; see the notes after them.", "structure": {"cell": {"a": 12.659, "b": 3.552, "c": 6.264, "beta": 94.73}, "sites": [["Ca", "4i", 0.1455, 0, 0.4135], ["Ca", "4i", 0.3414, 0, 0.1143], ["N", "4i", 0.2589, 0, 0.7522], ["N", "4i", 0.4761, 0, 0.4093]], "relaxed_in": "r²SCAN", "starting_structure": "a guess, made by putting other elements into another crystal's structure, and relaxing or resizing it with learned potentials"}, "values": {"gap_slope_with_pressure_meV_per_GPa": -16.3, "gap_slope_with_log_volume_eV": 0.86, "least_direct_gap_slope_with_log_volume_eV": 0.86, "log_moment_slope_with_log_volume": 0.28, "hydrostatic_bulk_modulus_GPa": 52.7}, "ground_state": {"method": "r²SCAN", "program": "dft", "energy_above_hull_meV_per_atom": 0, "band_gap_eV": 0.64, "magnetic_order": "antiferromagnetic"}, "notes_on_the_results": {"notes": ["With 2% less and more volume (steps of 0.02 in ln V), and the shape and atoms relaxed, in the same magnetic order, the pressure changes by +1.09 and −1.02 GPa, which is a bulk modulus of 52.7 GPa. Each 1% of volume changes a by 0.45%, b by 0.28% and c by 0.30%, and the angles too.", "The r²SCAN gap changes by −18 meV when squeezed and by +16 meV when stretched, so dE/d ln V is 0.86 eV and dE/dP is −16.3 meV per GPa.", "The gap stays direct, so the least direct gap has nearly the same slope.", "The integral of the spin density's size, which is 0.21 μB per atom, changes by −0.57% when squeezed and by +0.54% when stretched, so d ln m/d ln V is 0.28.", "A slope of under 1 eV in the volume is within the method's error, so even its sign is unsure.", "The remaining notes are on the crystal's structure and ground state.", "Where a spin is spread over several atoms, as here, the gap in r²SCAN was typically about half of HSE06's in our tests."]}, "run_times": {"this_property": ["r²SCAN relaxation in a fixed cell, 9 runs (16 atoms, 150 k-points, spin-polarised): from 23 s (3 steps) to 46 s (6 steps) on 16 vCPUs (AMD EPYC), summing to 4.9 min.", "r²SCAN single point with band energies, 3 runs (16 atoms, 150 k-points, bands at 38 k-points, spin-polarised): 20 to 24 s each on 16 vCPUs (AMD EPYC), summing to 66 s.", "Together these used 96 vCPU-minutes."]}}